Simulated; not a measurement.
{"series": "Core levels of the products of the adsorption of Si2Cl6 on hydroxylated HfO₂", "what_changes": "its form and face", "about": "These values are gathered from the members' own records, and the series may have further members that aren't given here. A pair of members is compared in the methods that have both. The methods disagree on it if two put it in opposite orders, each by more than any stated margin, and it's otherwise too close to tell if one is within that margin. Signs are counted likewise. A percentage is null where the mean size is within the margin. Agreement between methods doesn't show that they're right.", "quantities": [{"quantity": "Si 2p3/2 binding energy from the clean face's vacuum level, in eV", "methods_and_checks": ["Plane-wave PAW DFT in VASP 6.6.1, as the difference of total energies with and without a core hole, corrected on a surface for the hole's periodic images. Each functional takes the same structure, which r²SCAN+rVV10 in our DFT code relaxed, mostly from a learned potential's proposal. Each element's binding energies are tied to one measured line, so the functionals' agreement on their size shows little, and it's their changes between members that test them. The runs have a frozen core, and on our test molecules r²SCAN's 2p shifts of Al, Si, P and S were on average 6 to 7% larger than all-electron PySCF's, by up to 0.6 eV, and some metals' were off by as large a share or more. A small shift whose initial- and final-state parts nearly cancel can be off by a larger one. A member with unlike atoms of an element gives the sort that its note names. Unless the quantity names an element, that atom can be of another element from one member to the next, as the one that binds comes first. Outside metals each face has its own zero, its vacuum level, so a change of binding energy between faces includes that of their potentials, and spectra wouldn't show it as it stands. Members can differ in their site and coverage, and their own records have the known errors."], "members": [{"member": "hydroxylated monoclinic HfO₂(-111), with 2.3 terminal OH and 2.3 bridging OH per nm²", "note": "2p3/2 of Si in Cl5Si2, bonded to 3 Cl and Si, and to O of the surface; its sort is unchecked against measurements", "r²SCAN": 107.56, "HSE06": 107.71, "PBEsol": 107.4}, {"member": "amorphous HfO₂ with 6.7 OH per nm²", "note": "2p3/2 of Si in Cl5Si2, bonded to 2 Cl and Si, and to O of the surface; its sort is unchecked against measurements", "r²SCAN": 106.88, "HSE06": 106.99, "PBEsol": 106.73}], "agreement": {"margin": 0.1, "all methods": {"on_each_member's_sign": {"agree": 2, "disagree": 0}, "on_each_pair's_order": {"agree": 1, "disagree": 0}}, "HSE06 against r²SCAN": {"on_each_member's_sign": {"agree": 2, "disagree": 0}, "on_each_pair's_order": {"agree": 1, "disagree": 0}, "mean_difference": 0.13, "mean_absolute_difference_as_percent_of_the_mean_size": 0.1, "mean_absolute_difference_in_changes_between_members_as_percent_of_their_mean_size": 5.9}, "PBEsol against r²SCAN": {"on_each_member's_sign": {"agree": 2, "disagree": 0}, "on_each_pair's_order": {"agree": 1, "disagree": 0}, "mean_difference": -0.155, "mean_absolute_difference_as_percent_of_the_mean_size": 0.1, "mean_absolute_difference_in_changes_between_members_as_percent_of_their_mean_size": 1.5}}}, {"quantity": "shift from free Si2Cl6's Si bonded to 3 Cl and Si, in eV", "methods_and_checks": ["Plane-wave PAW DFT in VASP 6.6.1, as the difference of total energies with and without a core hole, corrected on a surface for the hole's periodic images. Each functional takes the same structure, which r²SCAN+rVV10 in our DFT code relaxed, mostly from a learned potential's proposal. Each element's binding energies are tied to one measured line, so the functionals' agreement on their size shows little, and it's their changes between members that test them. The runs have a frozen core, and on our test molecules r²SCAN's 2p shifts of Al, Si, P and S were on average 6 to 7% larger than all-electron PySCF's, by up to 0.6 eV, and some metals' were off by as large a share or more. A small shift whose initial- and final-state parts nearly cancel can be off by a larger one. A member with unlike atoms of an element gives the sort that its note names. Unless the quantity names an element, that atom can be of another element from one member to the next, as the one that binds comes first. Outside metals each face has its own zero, its vacuum level, so a change of binding energy between faces includes that of their potentials, and spectra wouldn't show it as it stands. Members can differ in their site and coverage, and their own records have the known errors."], "members": [{"member": "hydroxylated monoclinic HfO₂(-111), with 2.3 terminal OH and 2.3 bridging OH per nm²", "note": "2p3/2 of Si in Cl5Si2, bonded to 3 Cl and Si, and to O of the surface; counted from free Si2Cl6's Si bonded to 3 Cl and Si; its sort is unchecked against measurements", "r²SCAN": -1.63, "HSE06": -1.59, "PBEsol": -1.65}, {"member": "amorphous HfO₂ with 6.7 OH per nm²", "note": "2p3/2 of Si in Cl5Si2, bonded to 2 Cl and Si, and to O of the surface; counted from free Si2Cl6's Si bonded to 3 Cl and Si; its sort is unchecked against measurements", "r²SCAN": -2.3, "HSE06": -2.3, "PBEsol": -2.32}], "agreement": {"margin": 0.1, "all methods": {"on_each_member's_sign": {"agree": 2, "disagree": 0}, "on_each_pair's_order": {"agree": 1, "disagree": 0}}, "HSE06 against r²SCAN": {"on_each_member's_sign": {"agree": 2, "disagree": 0}, "on_each_pair's_order": {"agree": 1, "disagree": 0}, "mean_difference": 0.02, "mean_absolute_difference_as_percent_of_the_mean_size": 1.0, "mean_absolute_difference_in_changes_between_members_as_percent_of_their_mean_size": 6.0}, "PBEsol against r²SCAN": {"on_each_member's_sign": {"agree": 2, "disagree": 0}, "on_each_pair's_order": {"agree": 1, "disagree": 0}, "mean_difference": -0.02, "mean_absolute_difference_as_percent_of_the_mean_size": 1.0, "mean_absolute_difference_in_changes_between_members_as_percent_of_their_mean_size": 0.0}}}, {"quantity": "Cl 2p3/2 binding energy from the clean face's vacuum level, in eV", "methods_and_checks": ["Plane-wave PAW DFT in VASP 6.6.1, as the difference of total energies with and without a core hole, corrected on a surface for the hole's periodic images. Each functional takes the same structure, which r²SCAN+rVV10 in our DFT code relaxed, mostly from a learned potential's proposal. Each element's binding energies are tied to one measured line, so the functionals' agreement on their size shows little, and it's their changes between members that test them. The runs have a frozen core, and on our test molecules r²SCAN's 2p shifts of Al, Si, P and S were on average 6 to 7% larger than all-electron PySCF's, by up to 0.6 eV, and some metals' were off by as large a share or more. A small shift whose initial- and final-state parts nearly cancel can be off by a larger one. A member with unlike atoms of an element gives the sort that its note names. Unless the quantity names an element, that atom can be of another element from one member to the next, as the one that binds comes first. Outside metals each face has its own zero, its vacuum level, so a change of binding energy between faces includes that of their potentials, and spectra wouldn't show it as it stands. Members can differ in their site and coverage, and their own records have the known errors."], "members": [{"member": "hydroxylated monoclinic HfO₂(-111), with 2.3 terminal OH and 2.3 bridging OH per nm²", "note": "2p3/2 of Cl, bonded to Hf of the surface; its sort is unchecked against measurements", "r²SCAN": 202.72, "HSE06": 202.7, "PBEsol": 202.81}, {"member": "amorphous HfO₂ with 6.7 OH per nm²", "note": "2p3/2 of Cl in Cl5Si2, bonded to Si; its sort is unchecked against measurements", "r²SCAN": 204.75, "HSE06": 204.76, "PBEsol": 204.67}], "agreement": {"margin": 0.1, "all methods": {"on_each_member's_sign": {"agree": 2, "disagree": 0}, "on_each_pair's_order": {"agree": 1, "disagree": 0}}, "HSE06 against r²SCAN": {"on_each_member's_sign": {"agree": 2, "disagree": 0}, "on_each_pair's_order": {"agree": 1, "disagree": 0}, "mean_difference": -0.005, "mean_absolute_difference_as_percent_of_the_mean_size": 0.0, "mean_absolute_difference_in_changes_between_members_as_percent_of_their_mean_size": 1.5}, "PBEsol against r²SCAN": {"on_each_member's_sign": {"agree": 2, "disagree": 0}, "on_each_pair's_order": {"agree": 1, "disagree": 0}, "mean_difference": 0.005, "mean_absolute_difference_as_percent_of_the_mean_size": 0.0, "mean_absolute_difference_in_changes_between_members_as_percent_of_their_mean_size": 8.4}}}, {"quantity": "shift from free Si2Cl6's Cl bonded to Si, in eV", "methods_and_checks": ["Plane-wave PAW DFT in VASP 6.6.1, as the difference of total energies with and without a core hole, corrected on a surface for the hole's periodic images. Each functional takes the same structure, which r²SCAN+rVV10 in our DFT code relaxed, mostly from a learned potential's proposal. Each element's binding energies are tied to one measured line, so the functionals' agreement on their size shows little, and it's their changes between members that test them. The runs have a frozen core, and on our test molecules r²SCAN's 2p shifts of Al, Si, P and S were on average 6 to 7% larger than all-electron PySCF's, by up to 0.6 eV, and some metals' were off by as large a share or more. A small shift whose initial- and final-state parts nearly cancel can be off by a larger one. A member with unlike atoms of an element gives the sort that its note names. Unless the quantity names an element, that atom can be of another element from one member to the next, as the one that binds comes first. Outside metals each face has its own zero, its vacuum level, so a change of binding energy between faces includes that of their potentials, and spectra wouldn't show it as it stands. Members can differ in their site and coverage, and their own records have the known errors."], "members": [{"member": "hydroxylated monoclinic HfO₂(-111), with 2.3 terminal OH and 2.3 bridging OH per nm²", "note": "2p3/2 of Cl, bonded to Hf of the surface; counted from free Si2Cl6's Cl bonded to Si; its sort is unchecked against measurements", "r²SCAN": -3.73, "HSE06": -3.76, "PBEsol": -3.61}, {"member": "amorphous HfO₂ with 6.7 OH per nm²", "note": "2p3/2 of Cl in Cl5Si2, bonded to Si; counted from free Si2Cl6's Cl bonded to Si; its sort is unchecked against measurements", "r²SCAN": -1.71, "HSE06": -1.7, "PBEsol": -1.75}], "agreement": {"margin": 0.1, "all methods": {"on_each_member's_sign": {"agree": 2, "disagree": 0}, "on_each_pair's_order": {"agree": 1, "disagree": 0}}, "HSE06 against r²SCAN": {"on_each_member's_sign": {"agree": 2, "disagree": 0}, "on_each_pair's_order": {"agree": 1, "disagree": 0}, "mean_difference": -0.01, "mean_absolute_difference_as_percent_of_the_mean_size": 0.7, "mean_absolute_difference_in_changes_between_members_as_percent_of_their_mean_size": 2.0}, "PBEsol against r²SCAN": {"on_each_member's_sign": {"agree": 2, "disagree": 0}, "on_each_pair's_order": {"agree": 1, "disagree": 0}, "mean_difference": 0.04, "mean_absolute_difference_as_percent_of_the_mean_size": 2.9, "mean_absolute_difference_in_changes_between_members_as_percent_of_their_mean_size": 7.9}}}, {"quantity": "shift from the substrate's own line, of a surface atom that the species has changed, in eV", "methods_and_checks": ["Plane-wave PAW DFT in VASP 6.6.1, as the difference of total energies with and without a core hole, corrected on a surface for the hole's periodic images. Each functional takes the same structure, which r²SCAN+rVV10 in our DFT code relaxed, mostly from a learned potential's proposal. Each element's binding energies are tied to one measured line, so the functionals' agreement on their size shows little, and it's their changes between members that test them. The runs have a frozen core, and on our test molecules r²SCAN's 2p shifts of Al, Si, P and S were on average 6 to 7% larger than all-electron PySCF's, by up to 0.6 eV, and some metals' were off by as large a share or more. A small shift whose initial- and final-state parts nearly cancel can be off by a larger one. A member with unlike atoms of an element gives the sort that its note names. Unless the quantity names an element, that atom can be of another element from one member to the next, as the one that binds comes first. Outside metals each face has its own zero, its vacuum level, so a change of binding energy between faces includes that of their potentials, and spectra wouldn't show it as it stands. Members can differ in their site and coverage, and their own records have the known errors."], "members": [{"member": "hydroxylated monoclinic HfO₂(-111), with 2.3 terminal OH and 2.3 bridging OH per nm²", "note": "4f7/2 of surface Hf bonded to 6 O, and to Cl of the species; its sort is unchecked against measurements", "r²SCAN": 0.19, "HSE06": 0.23, "PBEsol": 0.16}, {"member": "amorphous HfO₂ with 6.7 OH per nm²", "note": "1s of surface O bonded to Hf, and to Si of the species; its sort is unchecked against measurements", "r²SCAN": 1.3, "HSE06": 1.28, "PBEsol": 1.2}], "agreement": {"margin": 0.1, "all methods": {"on_each_member's_sign": {"agree": 2, "disagree": 0}, "on_each_pair's_order": {"agree": 1, "disagree": 0}}, "HSE06 against r²SCAN": {"on_each_member's_sign": {"agree": 2, "disagree": 0}, "on_each_pair's_order": {"agree": 1, "disagree": 0}, "mean_difference": 0.01, "mean_absolute_difference_as_percent_of_the_mean_size": 4.0, "mean_absolute_difference_in_changes_between_members_as_percent_of_their_mean_size": 5.4}, "PBEsol against r²SCAN": {"on_each_member's_sign": {"agree": 2, "disagree": 0}, "on_each_pair's_order": {"agree": 1, "disagree": 0}, "mean_difference": -0.065, "mean_absolute_difference_as_percent_of_the_mean_size": 8.7, "mean_absolute_difference_in_changes_between_members_as_percent_of_their_mean_size": 6.3}}}]}